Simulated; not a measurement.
{"formula": "BaPt2BiSb", "space_group": "P2_1/m", "property": "orbital make-up of the electronic states", "method": {"name": "r²SCAN+rVV10, with Löwdin's projections of the states", "program": "our DFT code", "known_error": "In our tests on 61 crystals, our DFT code and VASP agreed within 0.05 eV on a centre and 1 point on a share nine times in ten, but another choice of orbitals often changes a share by 10 to 60% of itself, and typically moves a centre by 0.1 eV, or by 0.3 for an early metal's d and 0.7 for a metal's p."}, "notes": ["Our DFT code projects the states on free atoms' orbitals, made orthogonal by Löwdin's method, and our own script averages over energy, so counts and shares are approximate.", "A shell's centre is the mean energy of the middle 80% of its filled states, over all its element's atoms, and its marks are the means around their 10% and 90% points. Its count includes its share of the bonds, so a formally empty shell has one too.", "Energies are from the Fermi level, and states are counted down to −12 eV, or −17 for Ba 5p, Bi 6s, Bi 6p, Sb 5s and Sb 5p. A shell may have gaps between its marks, so its centre is a mean and needn't be a level. Weight in a distant band can pull a mark far out, and the centre too.", "Densities of states are of both spins, and are converged to about 5%, except beside narrow peaks and in dips. Those at the Fermi level are averaged over about 0.1 eV, so beside a steep edge they take in its tail.", "The rest of the states lies in shells that aren't named, such as most elements' outer s, or in no orbital, as between the atoms. Most metals' empty p shells aren't projected on, so their neighbours' counts and shares take in part of that weight.", "The empty d shell of Ba is projected on for the shares, and not for the counts.", "The d shell of Ba is wide enough to take in part of the neighbours' states, so its weight at the Fermi level can be too high.", "These states are calculated without spin–orbit coupling, which would split Ba 5p, Bi 6p, Pt 5d and Sb 5p."], "structure": {"cell": {"a": 4.865, "b": 4.768, "c": 10.719, "beta": 91.56}, "sites": [["Ba", "2e", 0.244, 0.25, 0.2397], ["Pt", "2e", 0.2527, 0.25, 0.6379], ["Pt", "2e", 0.8073, 0.25, 0.0015], ["Bi", "2e", 0.7493, 0.25, 0.5008], ["Sb", "2e", 0.291, 0.25, 0.8849]], "relaxed_in": "r²SCAN+rVV10", "starting_structure": "a calculated one from the Open Quantum Materials Database"}, "values": {"filled_shells": {"Ba 5p": {"electrons_per_atom": 6.0, "centre_eV": -13.52, "lower_mark_eV": -13.8, "upper_mark_eV": -12.5}, "Pt 5d": {"electrons_per_atom": 9.2, "centre_eV": -3.25, "lower_mark_eV": -4.9, "upper_mark_eV": -1.6}, "Bi 6s": {"electrons_per_atom": 1.8, "centre_eV": -11.18, "lower_mark_eV": -13.1, "upper_mark_eV": -4.8}, "Bi 6p": {"electrons_per_atom": 3.4, "centre_eV": -3.47, "lower_mark_eV": -6.9, "upper_mark_eV": -0.7}, "Sb 5s": {"electrons_per_atom": 1.7, "centre_eV": -9.95, "lower_mark_eV": -11.1, "upper_mark_eV": -4.0}, "Sb 5p": {"electrons_per_atom": 3.6, "centre_eV": -3.72, "lower_mark_eV": -5.9, "upper_mark_eV": -0.5}}, "states_at_the_fermi_level_per_eV_per_atom": 0.49, "mean_states_per_eV_per_atom_in_ranges_from_the_fermi_level": {"−1.5 to 0 eV": 0.53, "−0.3 to 0 eV": 0.49, "0 to 0.3 eV": 0.49, "0 to 1.5 eV": 0.36}, "shares_at_the_fermi_level_percent": {"Pt 5d": 29, "Sb 5p": 22, "Bi 6p": 17, "Ba 5d": 17, "Bi 6s": 2, "Sb 5s": 2, "the rest": 10}, "states_at_the_fermi_level_per_eV_per_atom_of_its_element": {"Ba 5d": 0.41, "Pt 5d": 0.35, "Bi 6s": 0.051, "Bi 6p": 0.42, "Sb 5s": 0.047, "Sb 5p": 0.54}}, "ground_state": {"method": "r²SCAN+rVV10", "program": "our DFT code", "energy_above_hull_meV_per_atom": 0, "magnetic_order": "none"}, "notes_on_the_results": {"notes": ["Within 1.5 eV of the Fermi level the density of states, per eV and atom and averaged over about 0.1 eV, is highest (0.66) at the lower end of that range. Within 1.5 eV of the Fermi level it is lowest (0.20) at the upper end of that range."]}, "run_times": {"this_property": ["Our DFT code, r²SCAN+rVV10 single point with density of states, 2 runs (10 atoms, 224 k-points, 1,176-point k-mesh for the density of states): 48 to 60 s each on 16 vCPUs (AMD EPYC).", "Of these, the runs added for the analysis of the shells (methods run: r²SCAN+rVV10) used 16 vCPU-minutes.", "Of these, the runs added for the analysis of the Fermi level (methods run: r²SCAN+rVV10) used 13 vCPU-minutes.", "A calculation may also rest on runs that weren't added for it."]}}